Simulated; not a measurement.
{"series": "Ions by the loss of X from SeO2X, in the gas", "what_changes": "the ligand X", "about": "These values are gathered from the members' own records, and the series may have further members that aren't given here. A pair of members is compared in the methods that have both. The methods disagree on it if two put it in opposite orders, each by more than any stated margin, and it's otherwise too close to tell if one is within that margin. Signs are counted likewise. A percentage is null where the mean size is within the margin. Agreement between methods doesn't show that they're right.", "quantities": [{"quantity": "the threshold at 0 K of dissociative attachment, with the electron on what is lost, in eV", "methods_and_checks": ["A threshold is the least energy that an electron has to bring for the parts at rest, with no barrier or resonance calculated, and a negative one means that the step gives out energy. Single points in PySCF, in a triple-zeta basis with diffuse functions (quadruple zeta for CCSD(T)), on ωB97X-D3(BJ) structures, with a shared spin–orbit shift and, unless the value is vertical, zero-point energy. A member may never have been made. Each ion has the lowest form that any start reached. Other isomers weren't searched for, and may lie lower. Thresholds of attachment aren't checked against measurements."], "members": [{"member": "e⁻ + SeO2F → SeO2 + F⁻ (X = F)", "ωB97M-V": -1.53, "PBE0-D3(BJ)": -1.29, "r²SCAN-D4": -1.22, "B2GP-PLYP-D3(BJ)": -1.76, "CCSD(T)": -1.66}, {"member": "e⁻ + SeO2Cl → SeO2 + Cl⁻ (X = Cl)", "ωB97M-V": -2.98, "PBE0-D3(BJ)": -2.65, "r²SCAN-D4": -2.63, "B2GP-PLYP-D3(BJ)": -3.08, "CCSD(T)": -3.07}, {"member": "e⁻ + SeO2Br → SeO2 + Br⁻ (X = Br)", "ωB97M-V": -3.15, "PBE0-D3(BJ)": -2.81, "r²SCAN-D4": -2.78, "B2GP-PLYP-D3(BJ)": -3.19, "CCSD(T)": -3.24}, {"member": "e⁻ + SeO2(OH) → SeO2 + OH⁻ (X = OH, hydroxo)", "ωB97M-V": -0.66, "PBE0-D3(BJ)": -0.4, "r²SCAN-D4": -0.4, "B2GP-PLYP-D3(BJ)": -0.9, "CCSD(T)": -0.85}], "agreement": {"margin": 0.05, "all methods": {"on_each_member's_sign": {"agree": 4, "disagree": 0}, "on_each_pair's_order": {"agree": 6, "disagree": 0}}, "PBE0-D3(BJ) against ωB97M-V": {"on_each_member's_sign": {"agree": 4, "disagree": 0}, "on_each_pair's_order": {"agree": 6, "disagree": 0}, "mean_difference": 0.292, "mean_absolute_difference_as_percent_of_the_mean_size": 14.1, "mean_absolute_difference_in_changes_between_members_as_percent_of_their_mean_size": 4.1}, "r²SCAN-D4 against ωB97M-V": {"on_each_member's_sign": {"agree": 4, "disagree": 0}, "on_each_pair's_order": {"agree": 6, "disagree": 0}, "mean_difference": 0.323, "mean_absolute_difference_as_percent_of_the_mean_size": 15.5, "mean_absolute_difference_in_changes_between_members_as_percent_of_their_mean_size": 4.1}, "B2GP-PLYP-D3(BJ) against ωB97M-V": {"on_each_member's_sign": {"agree": 4, "disagree": 0}, "on_each_pair's_order": {"agree": 6, "disagree": 0}, "mean_difference": -0.153, "mean_absolute_difference_as_percent_of_the_mean_size": 7.3, "mean_absolute_difference_in_changes_between_members_as_percent_of_their_mean_size": 8.2}, "CCSD(T) against ωB97M-V": {"on_each_member's_sign": {"agree": 4, "disagree": 0}, "on_each_pair's_order": {"agree": 6, "disagree": 0}, "mean_difference": -0.125, "mean_absolute_difference_as_percent_of_the_mean_size": 6.0, "mean_absolute_difference_in_changes_between_members_as_percent_of_their_mean_size": 3.8}}}, {"quantity": "the threshold at 0 K of dissociative ionisation, in eV", "methods_and_checks": ["A threshold is the least energy that an electron has to bring for the parts at rest, with no barrier or resonance calculated, and a negative one means that the step gives out energy. Single points in PySCF, in a triple-zeta basis with diffuse functions (quadruple zeta for CCSD(T)), on ωB97X-D3(BJ) structures, with a shared spin–orbit shift and, unless the value is vertical, zero-point energy. A member may never have been made. Each ion has the lowest form that any start reached. Other isomers weren't searched for, and may lie lower. The check that follows covers only the members that are marked as within it. On 16 measured thresholds of dissociative ionisation (of halomethanes, three hydrides and three carbonyls), ωB97M-V is off by a mean of 0.25 eV (2.1%), which passes the limit of 3% that was set beforehand, as do its trends."], "members": [{"member": "e⁻ + SeO2F → SeO2⁺ + F + 2 e⁻ (X = F)", "ωB97M-V": 13.38, "PBE0-D3(BJ)": 13.44, "r²SCAN-D4": 13.54, "B2GP-PLYP-D3(BJ)": 13.42, "CCSD(T)": 13.42}, {"member": "e⁻ + SeO2Cl → SeO2⁺ + Cl + 2 e⁻ (X = Cl)", "ωB97M-V": 12.17, "PBE0-D3(BJ)": 12.38, "r²SCAN-D4": 12.42, "B2GP-PLYP-D3(BJ)": 12.25, "CCSD(T)": 12.18}, {"member": "e⁻ + SeO2Br → SeO2⁺ + Br + 2 e⁻ (X = Br)", "ωB97M-V": 11.65, "PBE0-D3(BJ)": 11.96, "r²SCAN-D4": 12.03, "B2GP-PLYP-D3(BJ)": 11.87, "CCSD(T)": 11.75}, {"member": "e⁻ + SeO2(OH) → SeO2⁺ + OH + 2 e⁻ (X = OH, hydroxo)", "ωB97M-V": 12.61, "PBE0-D3(BJ)": 12.7, "r²SCAN-D4": 12.69, "B2GP-PLYP-D3(BJ)": 12.66, "CCSD(T)": 12.67}], "agreement": {"margin": 0.05, "all methods": {"on_each_member's_sign": {"agree": 4, "disagree": 0}, "on_each_pair's_order": {"agree": 6, "disagree": 0}}, "PBE0-D3(BJ) against ωB97M-V": {"on_each_member's_sign": {"agree": 4, "disagree": 0}, "on_each_pair's_order": {"agree": 6, "disagree": 0}, "mean_difference": 0.167, "mean_absolute_difference_as_percent_of_the_mean_size": 1.3, "mean_absolute_difference_in_changes_between_members_as_percent_of_their_mean_size": 15.5}, "r²SCAN-D4 against ωB97M-V": {"on_each_member's_sign": {"agree": 4, "disagree": 0}, "on_each_pair's_order": {"agree": 6, "disagree": 0}, "mean_difference": 0.217, "mean_absolute_difference_as_percent_of_the_mean_size": 1.7, "mean_absolute_difference_in_changes_between_members_as_percent_of_their_mean_size": 17.6}, "B2GP-PLYP-D3(BJ) against ωB97M-V": {"on_each_member's_sign": {"agree": 4, "disagree": 0}, "on_each_pair's_order": {"agree": 6, "disagree": 0}, "mean_difference": 0.0975, "mean_absolute_difference_as_percent_of_the_mean_size": 0.8, "mean_absolute_difference_in_changes_between_members_as_percent_of_their_mean_size": 10.1}, "CCSD(T) against ωB97M-V": {"on_each_member's_sign": {"agree": 4, "disagree": 0}, "on_each_pair's_order": {"agree": 6, "disagree": 0}, "mean_difference": 0.0525, "mean_absolute_difference_as_percent_of_the_mean_size": 0.4, "mean_absolute_difference_in_changes_between_members_as_percent_of_their_mean_size": 5.2}}}, {"quantity": "the threshold at 0 K of dissociative attachment, with the electron on what remains, in eV", "methods_and_checks": ["A threshold is the least energy that an electron has to bring for the parts at rest, with no barrier or resonance calculated, and a negative one means that the step gives out energy. Single points in PySCF, in a triple-zeta basis with diffuse functions (quadruple zeta for CCSD(T)), on ωB97X-D3(BJ) structures, with a shared spin–orbit shift and, unless the value is vertical, zero-point energy. A member may never have been made. Each ion has the lowest form that any start reached. Other isomers weren't searched for, and may lie lower. Thresholds of attachment aren't checked against measurements."], "members": [{"member": "e⁻ + SeO2F → SeO2⁻ + F (X = F)", "ωB97M-V": -0.14, "PBE0-D3(BJ)": -0.07, "r²SCAN-D4": 0.13, "B2GP-PLYP-D3(BJ)": -0.22, "CCSD(T)": -0.11}, {"member": "e⁻ + SeO2Cl → SeO2⁻ + Cl (X = Cl)", "ωB97M-V": -1.34, "PBE0-D3(BJ)": -1.13, "r²SCAN-D4": -0.99, "B2GP-PLYP-D3(BJ)": -1.38, "CCSD(T)": -1.34}, {"member": "e⁻ + SeO2Br → SeO2⁻ + Br (X = Br)", "ωB97M-V": -1.87, "PBE0-D3(BJ)": -1.55, "r²SCAN-D4": -1.38, "B2GP-PLYP-D3(BJ)": -1.77, "CCSD(T)": -1.77}, {"member": "e⁻ + SeO2(OH) → SeO2⁻ + OH (X = OH, hydroxo)", "ωB97M-V": -0.9, "PBE0-D3(BJ)": -0.81, "r²SCAN-D4": -0.73, "B2GP-PLYP-D3(BJ)": -0.98, "CCSD(T)": -0.86}], "agreement": {"margin": 0.05, "all methods": {"on_each_member's_sign": {"agree": 3, "disagree": 1}, "on_each_pair's_order": {"agree": 6, "disagree": 0}}, "PBE0-D3(BJ) against ωB97M-V": {"on_each_member's_sign": {"agree": 4, "disagree": 0}, "on_each_pair's_order": {"agree": 6, "disagree": 0}, "mean_difference": 0.173, "mean_absolute_difference_as_percent_of_the_mean_size": 16.2, "mean_absolute_difference_in_changes_between_members_as_percent_of_their_mean_size": 15.5}, "r²SCAN-D4 against ωB97M-V": {"on_each_member's_sign": {"agree": 3, "disagree": 1}, "on_each_pair's_order": {"agree": 6, "disagree": 0}, "mean_difference": 0.32, "mean_absolute_difference_as_percent_of_the_mean_size": 30.1, "mean_absolute_difference_in_changes_between_members_as_percent_of_their_mean_size": 18.5}, "B2GP-PLYP-D3(BJ) against ωB97M-V": {"on_each_member's_sign": {"agree": 4, "disagree": 0}, "on_each_pair's_order": {"agree": 6, "disagree": 0}, "mean_difference": -0.025, "mean_absolute_difference_as_percent_of_the_mean_size": 7.1, "mean_absolute_difference_in_changes_between_members_as_percent_of_their_mean_size": 10.3}, "CCSD(T) against ωB97M-V": {"on_each_member's_sign": {"agree": 4, "disagree": 0}, "on_each_pair's_order": {"agree": 6, "disagree": 0}, "mean_difference": 0.0425, "mean_absolute_difference_as_percent_of_the_mean_size": 4.0, "mean_absolute_difference_in_changes_between_members_as_percent_of_their_mean_size": 5.5}}}]}